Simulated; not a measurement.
{"formula": "Cs", "space_group": "Im-3m", "property": "the bulk modulus, at the volume where the RPA's energy is least", "method": {"name": "the RPA on the bulk modulus, starting from the crystal as relaxed in r²SCAN", "program": "our DFT code", "by_quantity": ["bulk modulus: RPA"], "in_general": "Exact exchange plus correlation in the random-phase approximation (RPA), on r²SCAN's orbitals, at five volumes, without vibrations. The ground state's own method gives the curve's shape. Against measurements listed by Goldzak et al. (2022) and Levämäki et al. (2014), it missed on average by 2% for seven simple insulators, 4% for ten nonmagnetic transition metals and 7% for five soft metals. r²SCAN missed by 3, 8 and 6%. VASP gives the exchange and correlation energies, or our DFT code for a soft metal, and in a check the other repeats them. Our own scripts choose the cells, combine and extrapolate the runs, and fit the curve.", "caveats": ["The error is judged from the energies' scatter and their changes with the settings, and from the error of the volume, on which a modulus depends steeply. It leaves out the RPA's own error."]}, "notes": ["Our DFT code calculated the energy by the RPA, with exact exchange, on r²SCAN's orbitals, at 101.18, 111.82, 123.58, 136.58 and 150.94 Å³ per atom.", "The error is judged from the energies' scatter and their changes with the settings, and from the error of the volume, on which a modulus depends steeply. It leaves out the RPA's own error. The calculations went as far as 512 k-points."], "values": {"bulk_modulus_by_the_RPA_in_GPa": 2}, "structure": {"cell": {"a": 6.276}, "sites": [["Cs", "2a", 0, 0, 0]], "relaxed_in": "r²SCAN", "starting_structure": "a measured one from the Crystallography Open Database"}, "notes_on_the_results": {"notes": ["Bulk modulus by the RPA: 2 ± 1 GPa, at zero pressure and without vibrations. That is at 107.79 Å³ per atom, where its energy is least.", "From the same cells r²SCAN gives 2 GPa, at its own 123.58 Å³ per atom.", "At those volumes the RPA's energy lies 2, 0, 13, 40 and 78 meV per atom above the lowest of them, and r²SCAN's figures are 32, 8, 0, 7 and 26.", "r²SCAN's curve is scaled and tilted to fit the RPA's energies, which scatter about it by 0.1 meV per atom. The symmetry is kept, so nothing here tests whether the crystal is stable."], "on_the_method": {"uncertainty_of_the_calculation": {"bulk modulus": "0.28 GPa"}}}, "run_times": {"this_calculation": ["Our DFT code, r²SCAN relaxation in a fixed cell, 5 runs (1 atom, 12×12×12 k-mesh, 1 step): 6 to 12 s each on 4 vCPUs (AMD EPYC), summing to 46 s.", "Our DFT code, RPA@r²SCAN total energy at reduced cutoffs with its ground state, 5 runs (1 atom, 6×6×6 k-mesh, 200 eV response cutoff): from 4.3 min (230 empty bands) to 21 min (310 empty bands) on 16 vCPUs, summing to 51 min.", "Our DFT code, RPA@r²SCAN total energy at reduced cutoffs with its ground state, 5 runs (1 atom, 8×8×8 k-mesh, 200 eV response cutoff): from 25 min (230 empty bands) to 94 min (281 empty bands) on 32 vCPUs, summing to 4.5 h.", "Our DFT code, r²SCAN single point, 5 runs (1 atom, 800 eV cutoff): from 7 s (21×21×21 k-mesh) to 25 s (24×24×24 k-mesh) on 4 vCPUs (AMD EPYC), summing to 80 s.", "Our DFT code, RPA@r²SCAN total energy with its ground state, 5 runs (1 atom, 6×6×6 k-mesh, 400 eV response cutoff): from 15 min (650 empty bands) to 51 min (877 empty bands) on 32 vCPUs, summing to 2.7 h.", "Together these used 244 vCPU-hours."]}}